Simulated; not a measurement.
{"formula": "Ta2NiGa3", "space_group": "P6_3/mmc", "property": "orbital make-up of the electronic states", "method": {"name": "r²SCAN, with Löwdin's projections of the states", "program": "our DFT code", "known_error": "In our tests on 61 crystals, our DFT code and VASP agreed within 0.05 eV on a centre and 1 point on a share nine times in ten, but another choice of orbitals often changes a share by 10 to 60% of itself, and typically moves a centre by 0.1 eV, or by 0.3 for an early metal's d and 0.7 for a metal's p."}, "notes": ["Our DFT code projects the states on free atoms' orbitals, made orthogonal by Löwdin's method, and our own script averages over energy, so counts and shares are approximate.", "A shell's centre is the mean energy of the middle 80% of its filled states, over all its element's atoms, and its marks are the means around their 10% and 90% points. Its count includes its share of the bonds, so a formally empty shell has one too.", "Energies are from the Fermi level, and states are counted down to −12 eV, or −17 for Ta 5d, Ga 4s and Ga 4p. A shell may have gaps between its marks, so its centre is a mean and needn't be a level. Weight in a distant band can pull a mark far out, and the centre too.", "Densities of states are of both spins, and are converged to about 5%, except beside narrow peaks and in dips. Those at the Fermi level are averaged over about 0.1 eV, so beside a steep edge they take in its tail.", "The rest of the states lies in shells that aren't named, such as most elements' outer s, or in no orbital, as between the atoms. Most metals' empty p shells aren't projected on, so their neighbours' counts and shares take in part of that weight.", "These states are calculated without spin–orbit coupling, which would split Ta 5d."], "values": {"filled_shells": {"Ta 5d": {"electrons_per_atom": 4.1, "centre_eV": -2.19, "lower_mark_eV": -5.8, "upper_mark_eV": -0.5}, "Ni 3d": {"electrons_per_atom": 8.8, "centre_eV": -2.19, "lower_mark_eV": -3.6, "upper_mark_eV": -0.8}, "Ga 4s": {"electrons_per_atom": 0.9, "centre_eV": -7.95, "lower_mark_eV": -11.2, "upper_mark_eV": -3.4}, "Ga 4p": {"electrons_per_atom": 2.4, "centre_eV": -4.48, "lower_mark_eV": -9.3, "upper_mark_eV": -1.4}}, "states_at_the_fermi_level_per_eV_per_atom": 0.32, "mean_states_per_eV_per_atom_in_ranges_from_the_fermi_level": {"−1.5 to 0 eV": 0.69, "−0.3 to 0 eV": 0.31, "0 to 0.3 eV": 0.33, "0 to 1.5 eV": 0.28}, "shares_at_the_fermi_level_percent": {"Ta 5d": 56, "Ni 3d": 24, "Ga 4p": 14, "Ga 4s": 1, "the rest": 5}, "states_at_the_fermi_level_per_eV_per_atom_of_its_element": {"Ta 5d": 0.55, "Ni 3d": 0.47, "Ga 4s": 0.007, "Ga 4p": 0.088}}, "structure": {"cell": {"a": 5.047, "c": 7.814}, "sites": [["Ta", "4f", "1/3", "2/3", 0.0672], ["Ni", "2a", 0, 0, 0], ["Ga", "6h", 0.8314, 0.6628, 0.25]], "relaxed_in": "r²SCAN", "starting_structure": "a calculated one from the Alexandria database"}, "ground_state": {"method": "r²SCAN", "program": "our DFT code", "energy_above_hull_meV_per_atom": 0, "magnetic_order": "none"}, "notes_on_the_results": {"notes": ["Within 1.5 eV of the Fermi level the density of states, per eV and atom and averaged over about 0.1 eV, is highest (0.97) at −0.90 eV. Within 1.5 eV of the Fermi level it is lowest (0.18) at +0.65 eV."]}, "run_times": {"this_property": ["Our DFT code, r²SCAN single point with density of states (12 atoms, 320 k-points, 2,025-point k-mesh for the density of states): 16 s on 16 vCPUs (AMD EPYC)."]}}